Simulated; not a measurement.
{"material": "amorphous Si₀.₆Sc₀.₄O₁.₈ on 4H-SiC", "family": "amorphous insulators on GaN and silicon carbide", "design": {"channel": "4H-SiC", "host": "Si", "guest": "Sc", "share": 0.4, "nitrogen": 0}, "what": "one periodic stack of amorphous Si₀.₆Sc₀.₄O₁.₈ and 4H-SiC(0001), with two interfaces", "formula": "Sc14C120H24O75Si141", "method": "Quenched from the melt with the learned potential PET-MAD, and partly relaxed in r²SCAN with the channel's inner planes held. The barriers use this stack's line-up, HSE06 edges for the channel, and dielectric-dependent PBE0 edges for the vibrating glass. The channel is two mirrored halves, whose backs are capped with hydrogen and face each other across a gap.", "check_against_measurements": {"summary": "Barriers for holes were compared with 18 photoemission values from three groups, mostly of simple oxides on GaN. A change of insulator within one group's values was 0.63 eV off, against 1.03 eV for predicting no change, but among the metal oxides alone it was hardly better than predicting no change. Barriers for electrons failed the same check (1.6 eV off, no better than no change), and oxynitrides, the interface's own dipole and the other properties are unchecked.", "properties": {"barrier for holes": {"bar": "missed, with an error in a change of 0.63 eV, where 0.5 was allowed and predicting no change gives 1.03", "least_change_taken_as_resolved": "0.65 eV"}}, "failed": {"barrier for electrons": "an error in a change of 1.63 eV, against a bar of 0.50 and 1.60 for predicting no change"}}, "caveats": ["The hybrid's gaps of these glasses can miss those of real films by about 2 eV either way. Silica's is 9.9 eV against a measured 8.9 (Afanas'ev and Stesmans, 2000), and MgO's barriers on GaN are 2.3 eV for holes and 0.1 for electrons, against a measured 1.2 and 2.8 (Supardan and colleagues, 2019)."], "caution": "Some of these results are doubtful; see the notes after them.", "against_photoemission": "This very pair wasn't compared. In the check's SiO₂ on 4H-SiC, the insulator's conduction edge over the channel's valence edge is 0.13 eV above one group's measured value, and the barrier for holes is 0.88 eV above one group's measured value. This design may miss by another amount.", "quench_ps": 13.8, "barriers_ev": {"electrons": 1.938, "holes": 2.778}, "r2scan_gap_at_one_k_point_ev": 2.846, "largest_force_left_ev_angstrom": 0.172, "structure_from_learned_potential": {"lattice_angstrom": [[9.228, 5.328, 0.0], [-9.228, 5.328, 0.0], [0.0, 0.0, 44.712]], "sites_fractional": [["Si", 0.9986, 0.5037, 0.6137], ["Si", 0.1607, 0.8294, 0.6148], ["Si", 0.9996, 0.0046, 0.611], ["Si", 0.1693, 0.3386, 0.6114], ["Si", 0.3348, 0.6717, 0.6135], ["Si", 0.3297, 0.1682, 0.6138], ["Si", 0.5024, 0.5021, 0.6146], ["Si", 0.6674, 0.8352, 0.6127], ["Si", 0.5032, 0.0045, 0.6126], ["Si", 0.664, 0.3271, 0.6133], ["Si", 0.8306, 0.6653, 0.6124], ["Si", 0.8319, 0.1695, 0.6121], ["C", 0.1652, 0.6679, 0.5991], ["C", 0.3301, 0.999, 0.6013], ["C", 0.1668, 0.1691, 0.5975], ["C", 0.3362, 0.5042, 0.5993], ["C", 0.502, 0.8371, 0.5987], ["C", 0.4983, 0.3322, 0.6001], ["C", 0.6673, 0.6686, 0.5988], ["C", 0.8329, 0.0027, 0.5986], ["C", 0.6668, 0.1664, 0.5971], ["C", 0.8302, 0.4986, 0.5992], ["C", 0.9982, 0.8347, 0.5993], ["C", 0.9999, 0.3372, 0.5997], ["Si", 0.1663, 0.6669, 0.5569], ["Si", 0.3324, 0.9995, 0.5574], ["Si", 0.1671, 0.1672, 0.556], ["Si", 0.3342, 0.501, 0.5569], ["Si", 0.5005, 0.834, 0.5567], ["Si", 0.4995, 0.333, 0.5573], ["Si", 0.6666, 0.6668, 0.5567], ["Si", 0.8329, 0.0003, 0.5563], ["Si", 0.6666, 0.1665, 0.5559], ["Si", 0.8325, 0.4995, 0.5568], ["Si", 0.9998, 0.8334, 0.5567], ["Si", 0.9998, 0.3345, 0.5568], ["C", 0.1667, 0.5, 0.5426], ["C", 0.3333, 0.8333, 0.5426], ["C", 0.1667, 1.0, 0.5426], ["C", 0.3333, 0.3333, 0.5426], ["C", 0.5, 0.6667, 0.5426], ["C", 0.5, 0.1667, 0.5426], ["C", 0.6667, 0.5, 0.5426], ["C", 0.8333, 0.8333, 0.5426], ["C", 0.6667, 1.0, 0.5426], ["C", 0.8333, 0.3333, 0.5426], ["C", 0.0, 0.6667, 0.5426], ["C", 0.0, 0.1667, 0.5426], ["Si", 0.1667, 0.5, 0.5003], ["Si", 0.3333, 0.8333, 0.5003], ["Si", 0.1667, 1.0, 0.5003], ["Si", 0.3333, 0.3333, 0.5003], ["Si", 0.5, 0.6667, 0.5003], ["Si", 0.5, 0.1667, 0.5003], ["Si", 0.6667, 0.5, 0.5003], ["Si", 0.8333, 0.8333, 0.5003], ["Si", 0.6667, 1.0, 0.5003], ["Si", 0.8333, 0.3333, 0.5003], ["Si", 0.0, 0.6667, 0.5003], ["Si", 0.0, 0.1667, 0.5003], ["C", 0.1667, 0.6667, 0.4862], ["C", 0.3333, 0.0, 0.4862], ["C", 0.1667, 0.1667, 0.4862], ["C", 0.3333, 0.5, 0.4862], ["C", 0.5, 0.8333, 0.4862], ["C", 0.5, 0.3333, 0.4862], ["C", 0.6667, 0.6667, 0.4862], ["C", 0.8333, 0.0, 0.4862], ["C", 0.6667, 0.1667, 0.4862], ["C", 0.8333, 0.5, 0.4862], ["C", 0.0, 0.8333, 0.4862], ["C", 0.0, 0.3333, 0.4862], ["Si", 0.1667, 0.6667, 0.444], ["Si", 0.3333, 0.0, 0.444], ["Si", 0.1667, 0.1667, 0.444], ["Si", 0.3333, 0.5, 0.444], ["Si", 0.5, 0.8333, 0.444], ["Si", 0.5, 0.3333, 0.444], ["Si", 0.6667, 0.6667, 0.444], ["Si", 0.8333, 0.0, 0.444], ["Si", 0.6667, 0.1667, 0.444], ["Si", 0.8333, 0.5, 0.444], ["Si", 0.0, 0.8333, 0.444], ["Si", 0.0, 0.3333, 0.444], ["C", 1.0, 0.5, 0.43], ["C", 0.1667, 0.8333, 0.43], ["C", 0.0, 0.0, 0.43], ["C", 0.1667, 0.3333, 0.43], ["C", 0.3333, 0.6667, 0.43], ["C", 0.3333, 0.1667, 0.43], ["C", 0.5, 0.5, 0.43], ["C", 0.6667, 0.8333, 0.43], ["C", 0.5, 1.0, 0.43], ["C", 0.6667, 0.3333, 0.43], ["C", 0.8333, 0.6667, 0.43], ["C", 0.8333, 0.1667, 0.43], ["Si", 1.0, 0.5, 0.3877], ["Si", 0.1667, 0.8333, 0.3877], ["Si", 0.0, 0.0, 0.3877], ["Si", 0.1667, 0.3333, 0.3877], ["Si", 0.3333, 0.6667, 0.3877], ["Si", 0.3333, 0.1667, 0.3877], ["Si", 0.5, 0.5, 0.3877], ["Si", 0.6667, 0.8333, 0.3877], ["Si", 0.5, 1.0, 0.3877], ["Si", 0.6667, 0.3333, 0.3877], ["Si", 0.8333, 0.6667, 0.3877], ["Si", 0.8333, 0.1667, 0.3877], ["C", 0.1667, 0.6667, 0.3735], ["C", 0.3333, 0.0, 0.3735], ["C", 0.1667, 0.1667, 0.3735], ["C", 0.3333, 0.5, 0.3735], ["C", 0.5, 0.8333, 0.3735], ["C", 0.5, 0.3333, 0.3735], ["C", 0.6667, 0.6667, 0.3735], ["C", 0.8333, 0.0, 0.3735], ["C", 0.6667, 0.1667, 0.3735], ["C", 0.8333, 0.5, 0.3735], ["C", 0.0, 0.8333, 0.3735], ["C", 0.0, 0.3333, 0.3735], ["H", 0.1667, 0.6667, 0.3496], ["H", 0.3333, 0.0, 0.3496], ["H", 0.1667, 0.1667, 0.3496], ["H", 0.3333, 0.5, 0.3496], ["H", 0.5, 0.8333, 0.3496], ["H", 0.5, 0.3333, 0.3496], ["H", 0.6667, 0.6667, 0.3496], ["H", 0.8333, 0.0, 0.3496], ["H", 0.6667, 0.1667, 0.3496], ["H", 0.8333, 0.5, 0.3496], ["H", 0.0, 0.8333, 0.3496], ["H", 0.0, 0.3333, 0.3496], ["Si", 0.9968, 0.503, 0.999], ["Si", 0.1695, 0.8374, 0.9999], ["Si", 0.0033, 0.006, 0.0006], ["Si", 0.1683, 0.3363, 0.0002], ["Si", 0.3354, 0.6659, 0.0003], ["Si", 0.3352, 0.1652, 0.0007], ["Si", 0.4959, 0.4967, 0.0019], ["Si", 0.672, 0.8323, 0.9986], ["Si", 0.4984, 0.0, 0.0009], ["Si", 0.6654, 0.3314, 0.0006], ["Si", 0.8289, 0.6634, 0.0007], ["Si", 0.8288, 0.1658, 0.9999], ["C", 0.1676, 0.6681, 0.0129], ["C", 0.3329, 0.9998, 0.0158], ["C", 0.1697, 0.1701, 0.014], ["C", 0.3323, 0.5002, 0.0155], ["C", 0.5039, 0.8337, 0.0127], ["C", 0.499, 0.3326, 0.0146], ["C", 0.6639, 0.6648, 0.0144], ["C", 0.8337, 0.0005, 0.0137], ["C", 0.6647, 0.1654, 0.0148], ["C", 0.8321, 0.5001, 0.0146], ["C", 0.9989, 0.8337, 0.0128], ["C", 0.999, 0.3345, 0.0125], ["Si", 0.1668, 0.6669, 0.0558], ["Si", 0.3333, 0.0001, 0.057], ["Si", 0.1675, 0.1675, 0.0564], ["Si", 0.333, 0.4999, 0.057], ["Si", 0.5011, 0.8334, 0.0559], ["Si", 0.4997, 0.333, 0.0566], ["Si", 0.666, 0.6665, 0.0566], ["Si", 0.833, 0.9999, 0.0562], ["Si", 0.6662, 0.1664, 0.0566], ["Si", 0.8332, 0.5, 0.0565], ["Si", 1.0, 0.8334, 0.056], ["Si", 0.9997, 0.3337, 0.0557], ["C", 0.1667, 0.5, 0.0703], ["C", 0.3333, 0.8333, 0.0703], ["C", 0.1667, 1.0, 0.0703], ["C", 0.3333, 0.3333, 0.0703], ["C", 0.5, 0.6667, 0.0703], ["C", 0.5, 0.1667, 0.0703], ["C", 0.6667, 0.5, 0.0703], ["C", 0.8333, 0.8333, 0.0703], ["C", 0.6667, 1.0, 0.0703], ["C", 0.8333, 0.3333, 0.0703], ["C", 0.0, 0.6667, 0.0703], ["C", 0.0, 0.1667, 0.0703], ["Si", 0.1667, 0.5, 0.1126], ["Si", 0.3333, 0.8333, 0.1126], ["Si", 0.1667, 1.0, 0.1126], ["Si", 0.3333, 0.3333, 0.1126], ["Si", 0.5, 0.6667, 0.1126], ["Si", 0.5, 0.1667, 0.1126], ["Si", 0.6667, 0.5, 0.1126], ["Si", 0.8333, 0.8333, 0.1126], ["Si", 0.6667, 1.0, 0.1126], ["Si", 0.8333, 0.3333, 0.1126], ["Si", 0.0, 0.6667, 0.1126], ["Si", 0.0, 0.1667, 0.1126], ["C", 0.1667, 0.6667, 0.1267], ["C", 0.3333, 0.0, 0.1267], ["C", 0.1667, 0.1667, 0.1267], ["C", 0.3333, 0.5, 0.1267], ["C", 0.5, 0.8333, 0.1267], ["C", 0.5, 0.3333, 0.1267], ["C", 0.6667, 0.6667, 0.1267], ["C", 0.8333, 0.0, 0.1267], ["C", 0.6667, 0.1667, 0.1267], ["C", 0.8333, 0.5, 0.1267], ["C", 0.0, 0.8333, 0.1267], ["C", 0.0, 0.3333, 0.1267], ["Si", 0.1667, 0.6667, 0.1689], ["Si", 0.3333, 0.0, 0.1689], ["Si", 0.1667, 0.1667, 0.1689], ["Si", 0.3333, 0.5, 0.1689], ["Si", 0.5, 0.8333, 0.1689], ["Si", 0.5, 0.3333, 0.1689], ["Si", 0.6667, 0.6667, 0.1689], ["Si", 0.8333, 0.0, 0.1689], ["Si", 0.6667, 0.1667, 0.1689], ["Si", 0.8333, 0.5, 0.1689], ["Si", 0.0, 0.8333, 0.1689], ["Si", 0.0, 0.3333, 0.1689], ["C", 1.0, 0.5, 0.1829], ["C", 0.1667, 0.8333, 0.1829], ["C", 0.0, 0.0, 0.1829], ["C", 0.1667, 0.3333, 0.1829], ["C", 0.3333, 0.6667, 0.1829], ["C", 0.3333, 0.1667, 0.1829], ["C", 0.5, 0.5, 0.1829], ["C", 0.6667, 0.8333, 0.1829], ["C", 0.5, 1.0, 0.1829], ["C", 0.6667, 0.3333, 0.1829], ["C", 0.8333, 0.6667, 0.1829], ["C", 0.8333, 0.1667, 0.1829], ["Si", 1.0, 0.5, 0.2252], ["Si", 0.1667, 0.8333, 0.2252], ["Si", 0.0, 0.0, 0.2252], ["Si", 0.1667, 0.3333, 0.2252], ["Si", 0.3333, 0.6667, 0.2252], ["Si", 0.3333, 0.1667, 0.2252], ["Si", 0.5, 0.5, 0.2252], ["Si", 0.6667, 0.8333, 0.2252], ["Si", 0.5, 1.0, 0.2252], ["Si", 0.6667, 0.3333, 0.2252], ["Si", 0.8333, 0.6667, 0.2252], ["Si", 0.8333, 0.1667, 0.2252], ["C", 0.1667, 0.6667, 0.2394], ["C", 0.3333, 0.0, 0.2394], ["C", 0.1667, 0.1667, 0.2394], ["C", 0.3333, 0.5, 0.2394], ["C", 0.5, 0.8333, 0.2394], ["C", 0.5, 0.3333, 0.2394], ["C", 0.6667, 0.6667, 0.2394], ["C", 0.8333, 0.0, 0.2394], ["C", 0.6667, 0.1667, 0.2394], ["C", 0.8333, 0.5, 0.2394], ["C", 0.0, 0.8333, 0.2394], ["C", 0.0, 0.3333, 0.2394], ["H", 0.1667, 0.6667, 0.2633], ["H", 0.3333, 0.0, 0.2633], ["H", 0.1667, 0.1667, 0.2633], ["H", 0.3333, 0.5, 0.2633], ["H", 0.5, 0.8333, 0.2633], ["H", 0.5, 0.3333, 0.2633], ["H", 0.6667, 0.6667, 0.2633], ["H", 0.8333, 0.0, 0.2633], ["H", 0.6667, 0.1667, 0.2633], ["H", 0.8333, 0.5, 0.2633], ["H", 0.0, 0.8333, 0.2633], ["H", 0.0, 0.3333, 0.2633], ["O", 0.5843, 0.2857, 0.7442], ["Si", 0.4148, 0.593, 0.7293], ["Si", 0.8881, 0.4222, 0.8365], ["Si", 0.3394, 0.003, 0.9496], ["Sc", 0.6645, 0.6742, 0.6773], ["Sc", 0.6802, 0.8067, 0.8406], ["O", 0.906, 0.8529, 0.9212], ["Sc", 0.6503, 0.5219, 0.8674], ["O", 0.1909, 0.8638, 0.9634], ["O", 0.4109, 0.1034, 0.8563], ["O", 0.4941, 0.3551, 0.8377], ["Si", 0.2901, 0.7931, 0.7389], ["Si", 0.8214, 0.1764, 0.928], ["O", 0.3439, 0.5068, 0.9143], ["O", 0.945, 0.4127, 0.8043], ["O", 0.821, 0.1681, 0.6492], ["O", 0.6455, 0.6419, 0.8092], ["O", 0.6109, 0.9669, 0.8539], ["O", 0.3237, 0.8432, 0.705], ["O", 0.1924, 0.3586, 0.9634], ["Si", 0.1841, 0.2608, 0.7275], ["O", 0.341, 0.1479, 0.964], ["O", 0.9137, 0.8985, 0.8103], ["O", 0.1059, 0.1703, 0.6957], ["O", 0.0667, 0.2042, 0.8095], ["O", 0.5569, 0.8103, 0.7972], ["O", 0.9533, 0.6428, 0.7012], ["O", 0.4751, 0.4869, 0.9643], ["O", 0.6692, 0.1187, 0.9117], ["O", 0.5236, 0.0235, 0.6494], ["Sc", 0.5871, 0.007, 0.7809], ["O", 0.3064, 0.4276, 0.7196], ["O", 0.0584, 0.2597, 0.7467], ["Sc", 0.3148, 0.2036, 0.8818], ["O", 0.8063, 0.6549, 0.9641], ["O", 0.9925, 0.5232, 0.6504], ["Sc", 0.6261, 0.4349, 0.9335], ["O", 0.8114, 0.1576, 0.9641], ["O", 0.524, 0.5143, 0.65], ["O", 0.1296, 0.7813, 0.8669], ["O", 0.8118, 0.7456, 0.8611], ["O", 0.1048, 0.6198, 0.9126], ["O", 0.8182, 0.5047, 0.9133], ["Si", 0.9854, 0.6592, 0.6657], ["O", 0.6497, 0.6268, 0.9171], ["Si", 0.7283, 0.2879, 0.7331], ["Si", 0.3579, 0.5398, 0.8782], ["O", 0.774, 0.0971, 0.8054], ["O", 0.5327, 0.6068, 0.7545], ["Si", 0.1593, 0.1792, 0.6616], ["O", 0.0215, 0.4975, 0.8597], ["O", 0.1254, 0.8047, 0.6514], ["O", 0.8421, 0.6623, 0.6502], ["O", 0.3236, 0.1752, 0.8021], ["O", 0.3853, 0.9383, 0.7601], ["O", 0.7326, 0.2747, 0.6975], ["Sc", 0.0155, 0.8707, 0.8771], ["O", 0.5084, 0.3474, 0.8973], ["O", 0.8851, 0.4351, 0.7416], ["Si", 0.9538, 0.4969, 0.9272], ["O", 0.6961, 0.8245, 0.9618], ["O", 0.3546, 0.0088, 0.9141], ["Si", 0.1378, 0.6408, 0.877], ["O", 0.7392, 0.1601, 0.7522], ["Si", 0.0002, 0.0524, 0.8276], ["Sc", 0.4661, 0.8389, 0.6786], ["Si", 0.6796, 0.1641, 0.6685], ["Sc", 0.933, 0.2608, 0.7777], ["Si", 0.3362, 0.5008, 0.9496], ["O", 0.3435, 0.645, 0.9639], ["O", 0.7845, 0.2579, 0.8517], ["Sc", 0.8455, 0.6831, 0.8029], ["O", 0.2947, 0.6495, 0.8722], ["O", 0.4754, 0.994, 0.9647], ["Sc", 0.8384, 0.0025, 0.6821], ["O", 0.5434, 0.1473, 0.803], ["O", 0.1703, 0.3249, 0.6479], ["O", 0.1206, 0.7109, 0.7481], ["O", 0.3381, 0.6726, 0.746], ["O", 0.3607, 0.521, 0.801], ["O", 0.6594, 0.3281, 0.9651], ["O", 0.8018, 0.5128, 0.8355], ["Si", 0.0019, 0.0288, 0.9291], ["O", 0.9019, 0.0896, 0.9171], ["O", 0.2579, 0.1754, 0.7411], ["Si", 0.7583, 0.7419, 0.9401], ["Si", 0.5161, 0.6444, 0.7889], ["O", 0.6789, 0.8386, 0.6496], ["Sc", 0.5068, 0.0291, 0.8854], ["Si", 0.4541, 0.1948, 0.8247], ["O", 0.5032, 0.6853, 0.7005], ["Si", 0.7613, 0.103, 0.8412], ["O", 0.1408, 0.0738, 0.9086], ["O", 0.9852, 0.518, 0.9633], ["O", 0.1202, 0.0547, 0.8506], ["O", 0.2977, 0.1653, 0.6508], ["O", 0.9359, 0.341, 0.9198], ["O", 0.0106, 0.0334, 0.6483], ["Sc", 0.3978, 0.144, 0.7609], ["O", 0.6634, 0.0224, 0.6909], ["O", 0.8715, 0.0427, 0.8514], ["O", 0.8134, 0.8362, 0.6999], ["O", 0.2737, 0.3744, 0.8644], ["Sc", 0.2843, 0.3356, 0.8189], ["O", 0.8652, 0.6543, 0.761], ["O", 0.5221, 0.625, 0.8646], ["Si", 0.9533, 0.6117, 0.7377], ["O", 0.018, 0.0317, 0.9647], ["O", 0.6632, 0.2945, 0.6486], ["O", 0.3424, 0.6923, 0.6488]]}, "structure_after_r2scan": {"lattice_angstrom": [[9.228, 5.328, 0.0], [-9.228, 5.328, 0.0], [0.0, 0.0, 44.712]], "sites_fractional": [["Si", 0.9983, 0.5001, 0.6132], ["Si", 0.1605, 0.8261, 0.6144], ["Si", 0.9991, 0.0008, 0.6106], ["Si", 0.168, 0.3342, 0.6117], ["Si", 0.3334, 0.6667, 0.6131], ["Si", 0.3295, 0.1647, 0.6134], ["Si", 0.5018, 0.4979, 0.6143], ["Si", 0.6664, 0.8302, 0.6127], ["Si", 0.5017, 0.9999, 0.6127], ["Si", 0.6636, 0.3229, 0.6137], ["Si", 0.8309, 0.6618, 0.612], ["Si", 0.8307, 0.1654, 0.6123], ["C", 0.165, 0.6648, 0.5988], ["C", 0.3298, 0.996, 0.6012], ["C", 0.1662, 0.166, 0.5974], ["C", 0.3348, 0.4997, 0.5993], ["C", 0.5012, 0.8332, 0.5988], ["C", 0.4985, 0.3288, 0.6], ["C", 0.667, 0.6649, 0.5987], ["C", 0.832, 0.9991, 0.5988], ["C", 0.6658, 0.1626, 0.5973], ["C", 0.8295, 0.4948, 0.5991], ["C", 0.998, 0.8318, 0.5992], ["C", 0.9992, 0.3334, 0.5998], ["Si", 0.1663, 0.6664, 0.5569], ["Si", 0.3324, 0.9988, 0.5574], ["Si", 0.1671, 0.1668, 0.556], ["Si", 0.3339, 0.5, 0.557], ["Si", 0.5005, 0.8335, 0.5568], ["Si", 0.4996, 0.3324, 0.5573], ["Si", 0.6666, 0.6662, 0.5567], ["Si", 0.8325, 0.9997, 0.5564], ["Si", 0.6665, 0.1658, 0.5561], ["Si", 0.8321, 0.4986, 0.5568], ["Si", 0.9997, 0.8329, 0.5566], ["Si", 0.9998, 0.3338, 0.5569], ["C", 0.1667, 0.5, 0.5426], ["C", 0.3333, 0.8333, 0.5426], ["C", 0.1667, 1.0, 0.5426], ["C", 0.3333, 0.3333, 0.5426], ["C", 0.5, 0.6667, 0.5426], ["C", 0.5, 0.1667, 0.5426], ["C", 0.6667, 0.5, 0.5426], ["C", 0.8333, 0.8333, 0.5426], ["C", 0.6667, 1.0, 0.5426], ["C", 0.8333, 0.3333, 0.5426], ["C", 0.0, 0.6667, 0.5426], ["C", 0.0, 0.1667, 0.5426], ["Si", 0.1667, 0.5, 0.5003], ["Si", 0.3333, 0.8333, 0.5003], ["Si", 0.1667, 1.0, 0.5003], ["Si", 0.3333, 0.3333, 0.5003], ["Si", 0.5, 0.6667, 0.5003], ["Si", 0.5, 0.1667, 0.5003], ["Si", 0.6667, 0.5, 0.5003], ["Si", 0.8333, 0.8333, 0.5003], ["Si", 0.6667, 1.0, 0.5003], ["Si", 0.8333, 0.3333, 0.5003], ["Si", 0.0, 0.6667, 0.5003], ["Si", 0.0, 0.1667, 0.5003], ["C", 0.1667, 0.6667, 0.4862], ["C", 0.3333, 0.0, 0.4862], ["C", 0.1667, 0.1667, 0.4862], ["C", 0.3333, 0.5, 0.4862], ["C", 0.5, 0.8333, 0.4862], ["C", 0.5, 0.3333, 0.4862], ["C", 0.6667, 0.6667, 0.4862], ["C", 0.8333, 0.0, 0.4862], ["C", 0.6667, 0.1667, 0.4862], ["C", 0.8333, 0.5, 0.4862], ["C", 0.0, 0.8333, 0.4862], ["C", 0.0, 0.3333, 0.4862], ["Si", 0.1667, 0.6667, 0.444], ["Si", 0.3333, 0.0, 0.444], ["Si", 0.1667, 0.1667, 0.444], ["Si", 0.3333, 0.5, 0.444], ["Si", 0.5, 0.8333, 0.444], ["Si", 0.5, 0.3333, 0.444], ["Si", 0.6667, 0.6667, 0.444], ["Si", 0.8333, 0.0, 0.444], ["Si", 0.6667, 0.1667, 0.444], ["Si", 0.8333, 0.5, 0.444], ["Si", 0.0, 0.8333, 0.444], ["Si", 0.0, 0.3333, 0.444], ["C", 1.0, 0.5, 0.43], ["C", 0.1667, 0.8333, 0.43], ["C", 0.0, 0.0, 0.43], ["C", 0.1667, 0.3333, 0.43], ["C", 0.3333, 0.6667, 0.43], ["C", 0.3333, 0.1667, 0.43], ["C", 0.5, 0.5, 0.43], ["C", 0.6667, 0.8333, 0.43], ["C", 0.5, 1.0, 0.43], ["C", 0.6667, 0.3333, 0.43], ["C", 0.8333, 0.6667, 0.43], ["C", 0.8333, 0.1667, 0.43], ["Si", 1.0, 0.5, 0.3877], ["Si", 0.1667, 0.8333, 0.3877], ["Si", 0.0, 0.0, 0.3877], ["Si", 0.1667, 0.3333, 0.3877], ["Si", 0.3333, 0.6667, 0.3877], ["Si", 0.3333, 0.1667, 0.3877], ["Si", 0.5, 0.5, 0.3877], ["Si", 0.6667, 0.8333, 0.3877], ["Si", 0.5, 1.0, 0.3877], ["Si", 0.6667, 0.3333, 0.3877], ["Si", 0.8333, 0.6667, 0.3877], ["Si", 0.8333, 0.1667, 0.3877], ["C", 0.1667, 0.6667, 0.3735], ["C", 0.3333, 0.0, 0.3735], ["C", 0.1667, 0.1667, 0.3735], ["C", 0.3333, 0.5, 0.3735], ["C", 0.5, 0.8333, 0.3735], ["C", 0.5, 0.3333, 0.3735], ["C", 0.6667, 0.6667, 0.3735], ["C", 0.8333, 0.0, 0.3735], ["C", 0.6667, 0.1667, 0.3735], ["C", 0.8333, 0.5, 0.3735], ["C", 0.0, 0.8333, 0.3735], ["C", 0.0, 0.3333, 0.3735], ["H", 0.1667, 0.6667, 0.3496], ["H", 0.3333, 0.0, 0.3496], ["H", 0.1667, 0.1667, 0.3496], ["H", 0.3333, 0.5, 0.3496], ["H", 0.5, 0.8333, 0.3496], ["H", 0.5, 0.3333, 0.3496], ["H", 0.6667, 0.6667, 0.3496], ["H", 0.8333, 0.0, 0.3496], ["H", 0.6667, 0.1667, 0.3496], ["H", 0.8333, 0.5, 0.3496], ["H", 0.0, 0.8333, 0.3496], ["H", 0.0, 0.3333, 0.3496], ["Si", 0.9979, 0.502, 0.9989], ["Si", 0.1698, 0.8381, 0.9996], ["Si", 0.0036, 0.0085, 0.0005], ["Si", 0.1694, 0.3367, 0.0001], ["Si", 0.3367, 0.6658, 0.9992], ["Si", 0.336, 0.167, 0.0012], ["Si", 0.4981, 0.4979, 0.0017], ["Si", 0.6731, 0.8356, 0.9993], ["Si", 0.4992, 0.0015, 0.0009], ["Si", 0.6664, 0.3364, 0.9995], ["Si", 0.8325, 0.6685, 0.0007], ["Si", 0.8278, 0.1652, 0.9996], ["C", 0.1686, 0.6684, 0.0121], ["C", 0.3333, 0.0002, 0.0157], ["C", 0.1704, 0.1712, 0.0142], ["C", 0.3336, 0.5014, 0.0153], ["C", 0.5036, 0.8345, 0.0124], ["C", 0.5002, 0.334, 0.0147], ["C", 0.6656, 0.6667, 0.0143], ["C", 0.8345, 0.0025, 0.0142], ["C", 0.6653, 0.1687, 0.0141], ["C", 0.8344, 0.5029, 0.014], ["C", 0.0014, 0.8371, 0.0129], ["C", 0.9989, 0.3338, 0.0123], ["Si", 0.1671, 0.667, 0.0555], ["Si", 0.3332, 0.9999, 0.0569], ["Si", 0.1675, 0.1677, 0.0564], ["Si", 0.3332, 0.5001, 0.0568], ["Si", 0.5008, 0.8333, 0.0557], ["Si", 0.5, 0.3332, 0.0566], ["Si", 0.6661, 0.6665, 0.0564], ["Si", 0.8332, 0.0003, 0.0563], ["Si", 0.6662, 0.1671, 0.0562], ["Si", 0.8334, 0.5003, 0.0561], ["Si", 0.0005, 0.834, 0.0559], ["Si", 0.9996, 0.3332, 0.0556], ["C", 0.1667, 0.5, 0.0703], ["C", 0.3333, 0.8333, 0.0703], ["C", 0.1667, 1.0, 0.0703], ["C", 0.3333, 0.3333, 0.0703], ["C", 0.5, 0.6667, 0.0703], ["C", 0.5, 0.1667, 0.0703], ["C", 0.6667, 0.5, 0.0703], ["C", 0.8333, 0.8333, 0.0703], ["C", 0.6667, 1.0, 0.0703], ["C", 0.8333, 0.3333, 0.0703], ["C", 0.0, 0.6667, 0.0703], ["C", 0.0, 0.1667, 0.0703], ["Si", 0.1667, 0.5, 0.1126], ["Si", 0.3333, 0.8333, 0.1126], ["Si", 0.1667, 1.0, 0.1126], ["Si", 0.3333, 0.3333, 0.1126], ["Si", 0.5, 0.6667, 0.1126], ["Si", 0.5, 0.1667, 0.1126], ["Si", 0.6667, 0.5, 0.1126], ["Si", 0.8333, 0.8333, 0.1126], ["Si", 0.6667, 1.0, 0.1126], ["Si", 0.8333, 0.3333, 0.1126], ["Si", 0.0, 0.6667, 0.1126], ["Si", 0.0, 0.1667, 0.1126], ["C", 0.1667, 0.6667, 0.1267], ["C", 0.3333, 0.0, 0.1267], ["C", 0.1667, 0.1667, 0.1267], ["C", 0.3333, 0.5, 0.1267], ["C", 0.5, 0.8333, 0.1267], ["C", 0.5, 0.3333, 0.1267], ["C", 0.6667, 0.6667, 0.1267], ["C", 0.8333, 0.0, 0.1267], ["C", 0.6667, 0.1667, 0.1267], ["C", 0.8333, 0.5, 0.1267], ["C", 0.0, 0.8333, 0.1267], ["C", 0.0, 0.3333, 0.1267], ["Si", 0.1667, 0.6667, 0.1689], ["Si", 0.3333, 0.0, 0.1689], ["Si", 0.1667, 0.1667, 0.1689], ["Si", 0.3333, 0.5, 0.1689], ["Si", 0.5, 0.8333, 0.1689], ["Si", 0.5, 0.3333, 0.1689], ["Si", 0.6667, 0.6667, 0.1689], ["Si", 0.8333, 0.0, 0.1689], ["Si", 0.6667, 0.1667, 0.1689], ["Si", 0.8333, 0.5, 0.1689], ["Si", 0.0, 0.8333, 0.1689], ["Si", 0.0, 0.3333, 0.1689], ["C", 1.0, 0.5, 0.1829], ["C", 0.1667, 0.8333, 0.1829], ["C", 0.0, 0.0, 0.1829], ["C", 0.1667, 0.3333, 0.1829], ["C", 0.3333, 0.6667, 0.1829], ["C", 0.3333, 0.1667, 0.1829], ["C", 0.5, 0.5, 0.1829], ["C", 0.6667, 0.8333, 0.1829], ["C", 0.5, 1.0, 0.1829], ["C", 0.6667, 0.3333, 0.1829], ["C", 0.8333, 0.6667, 0.1829], ["C", 0.8333, 0.1667, 0.1829], ["Si", 1.0, 0.5, 0.2252], ["Si", 0.1667, 0.8333, 0.2252], ["Si", 0.0, 0.0, 0.2252], ["Si", 0.1667, 0.3333, 0.2252], ["Si", 0.3333, 0.6667, 0.2252], ["Si", 0.3333, 0.1667, 0.2252], ["Si", 0.5, 0.5, 0.2252], ["Si", 0.6667, 0.8333, 0.2252], ["Si", 0.5, 1.0, 0.2252], ["Si", 0.6667, 0.3333, 0.2252], ["Si", 0.8333, 0.6667, 0.2252], ["Si", 0.8333, 0.1667, 0.2252], ["C", 0.1667, 0.6667, 0.2394], ["C", 0.3333, 0.0, 0.2394], ["C", 0.1667, 0.1667, 0.2394], ["C", 0.3333, 0.5, 0.2394], ["C", 0.5, 0.8333, 0.2394], ["C", 0.5, 0.3333, 0.2394], ["C", 0.6667, 0.6667, 0.2394], ["C", 0.8333, 0.0, 0.2394], ["C", 0.6667, 0.1667, 0.2394], ["C", 0.8333, 0.5, 0.2394], ["C", 0.0, 0.8333, 0.2394], ["C", 0.0, 0.3333, 0.2394], ["H", 0.1667, 0.6667, 0.2633], ["H", 0.3333, 0.0, 0.2633], ["H", 0.1667, 0.1667, 0.2633], ["H", 0.3333, 0.5, 0.2633], ["H", 0.5, 0.8333, 0.2633], ["H", 0.5, 0.3333, 0.2633], ["H", 0.6667, 0.6667, 0.2633], ["H", 0.8333, 0.0, 0.2633], ["H", 0.6667, 0.1667, 0.2633], ["H", 0.8333, 0.5, 0.2633], ["H", 0.0, 0.8333, 0.2633], ["H", 0.0, 0.3333, 0.2633], ["O", 0.5784, 0.2467, 0.7493], ["Si", 0.4181, 0.5653, 0.7292], ["Si", 0.8921, 0.3823, 0.8339], ["Si", 0.3403, 0.0078, 0.9503], ["Sc", 0.6679, 0.6617, 0.6771], ["Sc", 0.6781, 0.7722, 0.839], ["O", 0.9115, 0.8751, 0.9203], ["Sc", 0.639, 0.4757, 0.8569], ["O", 0.1916, 0.8647, 0.9628], ["O", 0.4078, 0.0603, 0.8584], ["O", 0.4844, 0.3012, 0.834], ["Si", 0.2859, 0.7554, 0.7387], ["Si", 0.7974, 0.1566, 0.9277], ["O", 0.3549, 0.4874, 0.9141], ["O", 0.9491, 0.3626, 0.8025], ["O", 0.8171, 0.1596, 0.6494], ["O", 0.6402, 0.591, 0.8096], ["O", 0.5943, 0.9282, 0.8534], ["O", 0.3199, 0.809, 0.705], ["O", 0.1939, 0.3575, 0.9633], ["Si", 0.192, 0.2337, 0.7281], ["O", 0.3422, 0.1504, 0.9646], ["O", 0.8929, 0.8595, 0.8119], ["O", 0.1089, 0.1552, 0.696], ["O", 0.0603, 0.1506, 0.8153], ["O", 0.5523, 0.7628, 0.7984], ["O", 0.9536, 0.6323, 0.7007], ["O", 0.4798, 0.4876, 0.9643], ["O", 0.6474, 0.0478, 0.9112], ["O", 0.5199, 0.013, 0.6497], ["Sc", 0.5843, 0.964, 0.7808], ["O", 0.3152, 0.3988, 0.7195], ["O", 0.0717, 0.2316, 0.7493], ["Sc", 0.3342, 0.1759, 0.8871], ["O", 0.8199, 0.6736, 0.9639], ["O", 0.992, 0.5173, 0.65], ["Sc", 0.6549, 0.4624, 0.9302], ["O", 0.8015, 0.1489, 0.9639], ["O", 0.524, 0.5075, 0.6496], ["O", 0.1442, 0.7449, 0.8743], ["O", 0.8075, 0.6925, 0.8583], ["O", 0.1101, 0.5399, 0.9119], ["O", 0.8773, 0.5732, 0.913], ["Si", 0.9869, 0.6536, 0.6654], ["O", 0.6587, 0.6458, 0.9186], ["Si", 0.723, 0.2588, 0.7353], ["Si", 0.3658, 0.5053, 0.8777], ["O", 0.7645, 0.0457, 0.8068], ["O", 0.5368, 0.5784, 0.7541], ["Si", 0.1595, 0.171, 0.6616], ["O", 0.0273, 0.4687, 0.8563], ["O", 0.1255, 0.7997, 0.6511], ["O", 0.8432, 0.6572, 0.6499], ["O", 0.3007, 0.1058, 0.8041], ["O", 0.384, 0.8984, 0.76], ["O", 0.7073, 0.2478, 0.6994], ["Sc", 0.981, 0.7824, 0.8834], ["O", 0.5398, 0.3495, 0.8946], ["O", 0.8745, 0.4141, 0.7399], ["Si", 0.9544, 0.4874, 0.9272], ["O", 0.6995, 0.8367, 0.9626], ["O", 0.3581, 0.0166, 0.9146], ["Si", 0.1434, 0.5949, 0.8773], ["O", 0.7443, 0.1327, 0.7533], ["Si", 0.9868, 0.9985, 0.8338], ["Sc", 0.469, 0.8207, 0.6782], ["Si", 0.6727, 0.1507, 0.6688], ["Sc", 0.9336, 0.2008, 0.7802], ["Si", 0.3402, 0.4958, 0.9493], ["O", 0.3461, 0.6423, 0.9626], ["O", 0.7878, 0.2238, 0.8509], ["Sc", 0.8481, 0.6537, 0.8023], ["O", 0.3026, 0.6144, 0.8703], ["O", 0.4759, 0.9969, 0.9645], ["Sc", 0.8379, 0.9921, 0.6812], ["O", 0.5314, 0.091, 0.8041], ["O", 0.1664, 0.3154, 0.6483], ["O", 0.1168, 0.6771, 0.7477], ["O", 0.3327, 0.6348, 0.7461], ["O", 0.358, 0.4677, 0.7998], ["O", 0.6629, 0.3479, 0.9638], ["O", 0.8058, 0.4716, 0.8306], ["Si", 0.0155, 0.0526, 0.9288], ["O", 0.9271, 0.1282, 0.9171], ["O", 0.2614, 0.1413, 0.7401], ["Si", 0.7683, 0.7623, 0.9412], ["Si", 0.5127, 0.5977, 0.7892], ["O", 0.6767, 0.8279, 0.6497], ["Sc", 0.4767, 0.9571, 0.8864], ["Si", 0.4381, 0.1339, 0.8253], ["O", 0.5034, 0.6645, 0.7008], ["Si", 0.7498, 0.0618, 0.8425], ["O", 0.1698, 0.1171, 0.9141], ["O", 0.9894, 0.5077, 0.9627], ["O", 0.0851, 0.9746, 0.858], ["O", 0.2978, 0.1594, 0.6503], ["O", 0.8416, 0.3205, 0.9189], ["O", 0.0101, 0.0271, 0.648], ["Sc", 0.3877, 0.0976, 0.7621], ["O", 0.6618, 0.007, 0.6906], ["O", 0.8528, 0.9961, 0.8547], ["O", 0.814, 0.8267, 0.6993], ["O", 0.285, 0.3398, 0.8646], ["Sc", 0.2787, 0.2852, 0.8196], ["O", 0.8679, 0.6398, 0.76], ["O", 0.5261, 0.5907, 0.8629], ["Si", 0.9496, 0.5896, 0.7367], ["O", 0.0121, 0.0352, 0.9647], ["O", 0.6626, 0.2864, 0.649], ["O", 0.3401, 0.6815, 0.6485]]}, "definitions": "The barrier for holes is the channel's valence edge less the insulator's, and that for electrons is the insulator's conduction edge less the channel's. By our own rule, the glass's valence edge passes over one filled level for every 20 anions, which in oxides usually puts it 0.2 to 0.7 eV under the highest, and with nitrogen can put it further. Its conduction edge passes over up to as many empty levels that are spread over fewer than ten atoms.", "notes_on_the_results": {"known_limit": "Against 12 measured cases on GaN and SiC, ten of this method's conduction edges were within about 0.8 eV, as often high as low. MgO's was about 3 eV too low, and that of an oxide of Al and Ti 1.5 eV too high. So a change in the barrier for electrons between insulators was no better than predicting none. "}, "run_times": ["r²SCAN and HSE06 on the channel's crystal (8 atoms): 8 s on 16 vCPUs (Intel Xeon).", "melt, quench and vibrations of the glass with PET-MAD, 6 runs (112 atoms): 978 to 3,005 s each on 4 vCPUs (AMD EPYC, Intel Xeon).", "r²SCAN relaxation of the glass in the DFT code, 6 runs (112 atoms): 117 to 459 s each on 16 vCPUs (AMD EPYC).", "levels of the glass in the DFT code, once with HSE06 and twice with dielectric-dependent PBE0, 6 runs (112 atoms): 226 to 379 s each on 16 vCPUs (AMD EPYC, Intel Xeon).", "melt and quench of the insulator on the channel with PET-MAD, 10 runs (278 atoms): 694 to 3,382 s each on 16 vCPUs (AMD EPYC, Intel Xeon).", "r²SCAN relaxation of the stack in the DFT code, 10 runs (374 atoms): 132 to 309 s each on 16 vCPUs (AMD EPYC, Intel Xeon)."]}